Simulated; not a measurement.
{"formula": "Sc6Sn2CN", "space_group": "P4/mmm", "property": "optical response and colour of a metal", "method": {"name": "r²SCAN", "program": "dft", "known_error": "In our tests on 21 metals, its reflectance near 633 nm missed the measured one by 4 percentage points in the median, but by 19 to 28 in copper, TiN and AuAl₂, and in an earlier test by 38 in VN."}, "notes": ["The spectrum is that of independent particles, without local fields or spin–orbit coupling. The free electrons' damping isn't calculated, but taken as 0.1 eV. The transitions between bands are smeared by 0.1 eV, and their lifetimes, which would smooth peaks and dips, are left out.", "A reflectance is a flat surface's at normal incidence, and the colour is that of its mirror reflection in daylight. They and ε are means over polarisations. The film is free-standing and has that mean ε, and the sunlight is AM1.5G. The sphere is far smaller than the wavelength, and a value for a range is a mean over photon energy. The dip is the lowest clear local minimum from 390 to 750 nm, and its place is only rough.", "The lowest plasmon is taken as the first energy at which ε₁ rises through zero with an ε₂ under 2, or under 5 if that zero is sharp. The strongest peak of energy loss can lie far higher. Over 8 eV ε₁ often grazes zero, so the plasmon can be many eV wide, and another zero could have counted. Its energy hasn't been tested against measurement."], "structure": {"cell": {"a": 4.483, "c": 8.963}, "sites": [["Sc", "2e", 0, 0.5, 0.5], ["Sc", "2f", 0, 0.5, 0], ["Sc", "2g", 0, 0, 0.2519], ["Sn", "2h", 0.5, 0.5, 0.2508], ["C", "1a", 0, 0, 0], ["N", "1b", 0, 0, 0.5]], "relaxed_in": "r²SCAN", "starting_structure": "a calculated one from the Alexandria database"}, "values": {"unscreened_plasma_energy_of_free_electrons_eV": 3.21, "least_unscreened_plasma_energy_over_polarisations_eV": 3.0, "polarisation_of_plasmon_and_onset": "none, as they are those of the mean ε", "lowest_plasmon_eV": 14.63, "interband_onset_eV": null, "reflectance_percent": {"450 nm": 39, "550 nm": 41, "633 nm": 37, "650 nm": 39}, "permittivity_at_633_nm": {"ε1": 4.9, "ε2": 10}, "dip_in_reflectance": {"wavelength_nm": 610, "reflectance_percent": 36}, "interband_ε2": {"0.5 eV": 2.3, "0.75 eV": 2.2, "1 eV": 14, "1.25 eV": 28, "1.5 eV": 17, "2 eV": 10, "3 eV": 12, "5 eV": 9.3}, "colour_CIELAB": {"L*": 69, "a*": -4, "b*": 1, "C*": 4}, "sunlight_absorbed_by_an_opaque_piece_percent": 55, "daylight_through_a_10_nm_film_percent": 35, "width_of_hyperbolic_range_eV": 0.0, "absorption_of_a_small_sphere_in_water_um2_per_um3": {"400 to 700 nm": 13, "700 to 1350 nm": 5.5}, "mean_interband_ε2_from_800_to_2500_nm": 14}, "ground_state": {"method": "r²SCAN", "program": "dft", "energy_above_hull_meV_per_atom": 0, "magnetic_order": "none"}, "notes_on_the_results": {"notes": ["The free electrons' plasma energy is 3.21 eV (3.3 across c and 3.0 along c). The mean ε₁ first rises through zero at 0.66 eV, but with an ε₂ of 5.4 that is too damped to count as a plasmon. The lowest zero that is sharp, or has little loss, is the plasmon at 14.63 eV. By axis, the lowest plasmons are: none under 8 eV (a zero at 0.67 eV is too damped) across c and 0.65 eV along c.", "Up to 8 eV, the mean ε₂ of the transitions between bands has local peaks of 29 at 1.3 eV and 19 at 3.4 eV. It is already over 1 at 0.3 eV, the lowest energy that is looked at, so no onset is given. A clear window, in which it stays under 1 just above the plasmon, is looked for only where the plasmon lies under 5 eV.", "Between 0.5 and 5 eV, a small sphere of it in water absorbs with its most prominent peak at 0.63 eV, where its cross-section for each volume is 11 μm² per μm³ and ε is −2.2 + 5.2i for the polarisation that absorbs most. By 5 eV that cross-section has risen further, to 57. The sphere's plasmon needs ε₁ near −3.5 and a small ε₂.", "From 3.68 eV to 4.32 eV, ε₁ is negative for one polarisation and positive for another, and that is the widest of several such stretches. But to count as hyperbolic it has to be larger in size than ε₂ in both, and no such range is 0.05 eV wide. Within that stretch it comes nearest at 4.18 eV, where ε is 1.2 + 11i across c and −1.0 + 9.9i along c."]}, "run_times": {"this_property": ["r²SCAN single point with independent-particle optics (10 atoms, 384 k-points, 84 empty bands): 19 min on 4 vCPUs (AMD EPYC)."]}}